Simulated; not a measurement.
{"formula": "CeAgOTe", "space_group": "P4/nmm", "property": "band gap", "method": {"name": "HSE06, without phonons or spin–orbit coupling", "program": "dft", "known_error": "We have no test on such magnets, and in our tests on 44 magnetic insulators of 3d metals HSE06 missed the measured gap by 0.7 eV on average."}, "notes": ["Whether the gap is direct is judged in the zone of the magnetic cell, which is twice as large as the crystal's primitive cell and folds its bands.", "Spin–orbit coupling, which is left out, splits a partly filled f shell, and may change this gap markedly.", "The remaining notes are on the crystal's structure and ground state.", "r²SCAN leaves the 4f electron of trivalent Ce at the Fermi level, which can make an insulator a metal. A partly filled 4f shell has several states in r²SCAN, and a calculation can end in one that is up to 0.1 eV per atom above the lowest.", "r²SCAN can choose the wrong magnetic order, or give one to a crystal that really has none."], "caution": "The crystal's structure or ground state is in some doubt; see the notes after the results.", "values": {"band_gap_eV": 2.37, "gap_type": "direct", "least_direct_gap_eV": 2.37, "band_gap_with_spin_orbit_eV": null}, "structure": {"origin_choice": 2, "cell": {"a": 4.196, "c": 9.965}, "sites": [["Ag", "2a", 0.75, 0.25, 0], ["Ce", "2c", 0.25, 0.25, 0.3853], ["O", "2b", 0.75, 0.25, 0.5], ["Te", "2c", 0.25, 0.25, 0.7991]], "relaxed_in": "r²SCAN", "starting_structure": "a calculated one from the Open Quantum Materials Database"}, "ground_state": {"method": "r²SCAN", "program": "dft", "energy_above_hull_meV_per_atom": 0, "band_gap_eV": 0.74, "band_gap_with_spin_orbit_eV": 0.71, "magnetic_order": "antiferromagnetic", "kind_of_order_is_decided_in_this_method": false}, "notes_on_the_results": {"notes": ["HSE06 with spin–orbit coupling isn't set up here for magnets. The change that the coupling makes in r²SCAN would leave a gap of 2.34 eV, but what it does to this partly filled shell there needn't hold in HSE06.", "The remaining notes are on the crystal's structure and ground state.", "The magnetic order is undecided, since the states that were compared may fill their orbitals differently.", "In its magnetic order, a distortion shifts atoms by up to 0.02 Å, which is averaged out in the structure that is given."]}, "run_times": {"this_property": ["HSE06 single point with band energies (16 atoms, 30 k-points, bands at 10 k-points, spin-polarised): 60 min on 16 vCPUs (Intel Xeon)."]}}